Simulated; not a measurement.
{"formula": "CdO", "space_group": "R3m", "property": "Seebeck coefficient against doping and temperature", "of": {"carriers": "electrons"}, "method": {"name": "Boltzmann equation at a constant relaxation time, on r²SCAN's bands with spin–orbit coupling", "program": "The DFT code and BoltzTraP2 26.3.1", "known_error": "In our tests on six undoped semimetals at 300 K, it had the wrong sign in four, and missed the measured coefficients by 9 to 177 μV/K. In later tests with the DFT code on ScAs and WSi₂, whose bands overlap by over 1 eV, it had the right signs, and missed their small coefficients by up to 7 μV/K. In our tests on 18 doped crystals with gaps under 1 eV in r²SCAN, it missed 76 measured coefficients by 24 μV/K in the median, and nine in ten by under 100. Our checks add no k-points between the lines that a note describes, so a value can occasionally be off by several times what they show, above all where many bands cross near an edge, as in a supercell."}, "notes": ["The undoped values hang on the gap, and the coefficient above all on the assumption that electrons and holes have the same relaxation time.", "Each mass is that of one parabolic band with as many electrons and the same conductivity or Seebeck coefficient. Those are of the electrons alone, and count the undoped crystal's own among them.", "The values without an axis are for grains of all orientations side by side.", "While one sign of carrier conducts, the coefficient depends on how the relaxation time changes with energy, and not on its length. The second set of values has scattering in proportion to the density of states, which in doped crystals missed measurements by more, nearly always falling short, and sometimes had the wrong sign.", "Doping only moves the Fermi level in the static crystal's bands, which is crude at 10²¹ per cm³. Phonon drag and polarons are left out, and whether the crystal can be so doped or so heated isn't calculated.", "The remaining notes are on the crystal's structure and ground state.", "The gap of an oxide of Zn, Cd, In or tetravalent Sn in r²SCAN is often half the real one."], "caution": "Some of these results are doubtful; see the notes after them.", "structure": {"cell": {"a": 3.618, "c": 25.872}, "sites": [["Cd", "3a", 0, 0, 0], ["Cd", "3a", 0, 0, 0.2219], ["Cd", "3a", 0, 0, 0.4441], ["O", "3a", 0, 0, 0.0852], ["O", "3a", 0, 0, 0.3075], ["O", "3a", 0, 0, 0.5293]], "relaxed_in": "r²SCAN", "starting_structure": "a calculated one from the Alexandria database"}, "values": {"net_doping_per_cm3": [1e+18, 1e+19, 1e+20, 1e+21], "seebeck_coefficient_microvolt_per_K": {"300 K": [-134, -58, null, null], "600 K": [-112, -105, null, null], "900 K": [-98, -105, null, null]}, "seebeck_coefficient_with_scattering_by_density_of_states_microvolt_per_K": {"300 K": [null, -8, null, null], "600 K": [null, -28, null, null], "900 K": [-45, -37, null, null]}, "seebeck_coefficient_by_axis_microvolt_per_K": {"a": {"300 K": [-131, -57, null, null], "600 K": [-108, -102, null, null], "900 K": [-92, -100, null, null]}, "c": {"300 K": [null, -60, null, null], "600 K": [null, -110, null, null], "900 K": [-112, -115, null, null]}}, "conductivity_over_relaxation_time_1e18_per_ohm_m_s": {"300 K": [0.4, 2.2, null, null], "600 K": [1.2, 2.2, null, null], "900 K": [2.7, 3.2, null, null]}, "conductivity_over_relaxation_time_by_axis_1e18_per_ohm_m_s": {"a": {"300 K": [0.44, 2.3, null, null], "600 K": [1.3, 2.3, null, null], "900 K": [2.9, 3.4, null, null]}, "c": {"300 K": [null, 2.0, null, null], "600 K": [1.1, 2.0, null, null], "900 K": [2.5, 3.0, null, null]}}, "undoped_seebeck_coefficient_microvolt_per_K": {"300 K": -160, "600 K": -110, "900 K": -97}, "undoped_seebeck_coefficient_with_scattering_by_density_of_states_microvolt_per_K": {"300 K": null, "600 K": null, "900 K": -46}, "undoped_seebeck_coefficient_by_axis_microvolt_per_K": {"a": {"300 K": -156, "600 K": -105, "900 K": -91}, "c": {"300 K": null, "600 K": null, "900 K": -111}}, "undoped_conductivity_over_relaxation_time_1e18_per_ohm_m_s": {"300 K": null, "600 K": 1.2, "900 K": 2.7}, "undoped_conductivity_over_relaxation_time_by_axis_1e18_per_ohm_m_s": {"a": {"300 K": 0.22, "600 K": 1.2, "900 K": 2.8}, "c": {"300 K": null, "600 K": 1.0, "900 K": 2.4}}, "undoped_carriers_of_each_sign_per_cm3": {"300 K": 4.8e+17, "600 K": 4.7e+18, "900 K": 1.5e+19}, "fermi_level_above_the_conduction_band_bottom_eV": {"300 K": [0.06, 0.2, null, null], "600 K": [0.12, 0.19, null, null], "900 K": [0.19, 0.22, null, null]}, "conductivity_mass_in_electron_masses": {"300 K": [0.079, 0.13, null, null], "600 K": [0.12, 0.14, null, null], "900 K": [0.17, 0.18, null, null]}, "seebeck_mass_in_electron_masses": {"300 K": [0.059, 0.091, null, null], "600 K": [0.086, 0.1, null, null], "900 K": [0.12, 0.12, null, null]}, "highest_power_factor_over_relaxation_time_1e10_W_per_m_K2_s": {"300 K": 0.76, "600 K": null, "900 K": 5.7}, "doping_at_that_power_factor_per_cm3": {"300 K": 2e+18, "600 K": null, "900 K": 1e+20}, "seebeck_coefficient_at_that_power_factor_microvolt_per_K": {"300 K": -101, "600 K": null, "900 K": -74}, "with_a_coefficient_of_at_least_100_microvolt_per_K": {"highest_power_factor_over_relaxation_time_1e10_W_per_m_K2_s": {"600 K": 2.5, "900 K": 5.0}, "doping_at_that_power_factor_per_cm3": {"600 K": 1e+19, "900 K": 3e+19}, "seebeck_coefficient_at_that_power_factor_microvolt_per_K": {"600 K": -100, "900 K": -101}}, "gap_of_these_bands_eV": 0.1}, "ground_state": {"method": "r²SCAN", "program": "dft", "energy_above_hull_meV_per_atom": 84, "magnetic_order": "none"}, "notes_on_the_results": {"notes": ["The undoped crystal's own electrons and holes change the coefficient by 10 μV/K or more up to 10¹⁸ per cm³ at 300 K, up to 10¹⁸ at 600 K and up to 10¹⁹ at 900 K, and the second set's often at heavier doping and lower temperature too. Those values hang on the gap, and on giving electrons and holes the same relaxation time. r²SCAN usually makes a gap too narrow. HSE06 gives these bands a gap of 1.05 eV.", "The bands have a gap of 0.10 eV, against a gap of 0.12 eV without spin–orbit coupling. A narrow gap or an overlap can change much with the method, and these results with it.", "Within 0.3 eV of their bottom, the conduction bands have minima at Γ (one valley).", "The sums count the calculated bands' states within 1.2 eV of the band edges, with BoltzTraP2's limit on the Fermi function's argument (fd._FD_XMAX) set to 60. For the second set, our script finds the mean squared velocity at each energy in bins of 0.005 meV, on up to eight randomly shifted k-meshes.", "BoltzTraP2 interpolated the bands from 235 k-points that symmetry leaves distinct, and misses further points near the edges by about 1 meV. The crystal's lattice planes lie up to 8.6 Å apart, so each k-point near a band edge was put on a line of 12 across the zone, at right angles to those planes. As a check, the sums were repeated with lines of half as many, and with a Fourier series that is smoother from one line to the next, and on a coarser mesh of the interpolated bands, each time with other random shifts. That changes the given tables of Seebeck coefficients and conductivities by 5% or less, with a coefficient's size taken as at least 86 μV/K and at most 500. Any that it changes by over 5%, or doesn't give, is null, as is an axis's coefficient wherever its conductivity is. So is any mass or power factor that rests on one, or itself changes by over 10%, or whose best doping isn't settled.", "A Seebeck coefficient is also null where the Fermi level would lie over 0.5 eV beyond the gap, which wasn't calculated.", "The highest power factor is sought among the dopings of 10¹⁷ to 10²¹ per cm³ that give the coefficient the carriers' own sign, and leave the Fermi level within 0.5 eV of the gap. At 900 K it is still rising at one of those limits. At 900 K its coefficient is under 100 μV/K in size, so the carriers' own conduction of heat would leave a poor thermoelectric.", "The remaining notes are on the crystal's structure and ground state.", "The crystal lies 84 meV per atom above another structure of this formula, a measured one (COD 9006671) in space group Fm-3m."]}, "run_times": {"this_property": ["r²SCAN+SOC single point with band energies, 2 runs (6 atoms, 242 k-points): 8 s (bands at 49 k-points) and 9 s (bands at 36 k-points) on 16 vCPUs (AMD EPYC).", "r²SCAN+SOC single point with band energies, 2 runs (6 atoms, 242 k-points, bands at 3 k-points): 12 to 23 s each on 4 vCPUs.", "r²SCAN+SOC single point with band energies (6 atoms, 242 k-points, bands at 170 k-points): 96 s on 4 vCPUs (Intel Xeon).", "BoltzTraP2, band interpolation and Boltzmann transport, 4 runs (6 atoms, 16 bands): from 33 s to 1.9 min (both of those: 235 irreducible k-points) on 4 vCPUs (AMD EPYC), summing to 4.7 min.", "BoltzTraP2, band interpolation and search for valleys (6 atoms, 16 bands, 71 irreducible k-points): 21 s on 4 vCPUs (AMD EPYC).", "Together these used 34 vCPU-minutes."]}}